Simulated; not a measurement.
{"formula": "Ho6RhBi2", "space_group": "P-62m", "property": "plasma frequency and Fermi velocity", "method": {"name": "r²SCAN+rVV10", "program": "Our DFT code and BoltzTraP2 26.3.1", "known_error": "In our tests on 28 metals, its plasma frequencies missed the measured ones by 13% in the median and were mostly too high, most of all in the magnets Fe and FeSn, at 1.7 and 2.6 times the measured."}, "notes": ["BoltzTraP2 interpolated the bands from 90 irreducible k-points. The sums over the Fermi surface are at 300 K, without spin–orbit coupling. The plasma frequency is Drude's, unscreened. All electrons are taken to have one mean free path λ, which isn't calculated. Correlations that make electrons heavier are left out.", "These are the figures of the magnetic order that is given, and can change much with that order.", "The remaining notes are on the crystal's structure and ground state.", "Ho is calculated as trivalent, with its 4f electrons held in the core, so their moment and levels are left out. Its PAW file is pslibrary's, regenerated with an added f projector that was set by agreement with VASP.", "The ground state's values with spin–orbit coupling are our DFT code's without it, plus the changes that VASP finds in r²SCAN, since our DFT code can't add it with our PAW files that hold 4f electrons in the core.", "r²SCAN+rVV10 can give a metal moments that are too large, or that the real one lacks, and can choose the wrong order."], "structure": {"cell": {"a": 8.279, "c": 4.094}, "sites": [["Ho", "3f", 0.3956, 0, 0], ["Ho", "3g", 0.7622, 0, 0.5], ["Rh", "1a", 0, 0, 0], ["Bi", "2d", "1/3", "2/3", 0.5]], "relaxed_in": "r²SCAN+rVV10", "starting_structure": "a calculated one from the Materials Project"}, "values": {"plasma_frequency_eV": 1.9, "rms_fermi_velocity_1e5_m_per_s": 2.86, "resistivity_times_mean_free_path_1e-16_ohm_m2": 43.5, "lowest_plasma_frequency_eV": 1.43, "highest_plasma_frequency_eV": 2.6, "resistivity_times_mean_free_path_along_best_axis_1e-16_ohm_m2": 26.3, "resistivity_times_mean_free_path_along_worst_axis_1e-16_ohm_m2": 64.7, "spin_polarisation_of_current_percent": 62}, "ground_state": {"method": "r²SCAN+rVV10", "program": "our DFT code", "energy_above_hull_meV_per_atom": 10, "magnetic_order_without_4f_moments": "ferromagnetic"}, "notes_on_the_results": {"notes": ["The plasma frequency is 1.43 eV in the ab plane and 2.60 along c, with a root mean square of 1.90.", "The resistivity times λ is 64.7 × 10⁻¹⁶ Ω m² in the ab plane and 26.3 along c, with a harmonic mean of 43.5.", "The mean plasma frequency is 1.71 eV for the majority spin and 0.83 eV for the minority spin, which add in squares. In these sums the two spins have 0.23 and 0.22 states per eV and atom, with root-mean-square velocities of 3.62 and 1.77 × 10⁵ m/s. With one relaxation time, the current's spin polarisation is 62%, in favour of the majority spin.", "The remaining notes are on the crystal's structure and ground state.", "Its lanthanide's own metal may have a lower magnetic order or stacking than we have counted, which could raise the energy above the hull slightly."]}, "run_times": {"this_property": ["Our DFT code, r²SCAN+rVV10 single point with band energies, 3 runs (9 atoms, 432 k-points, spin-polarised): from 32 s (bands at 42 k-points) to 66 s (bands at 320 k-points) on 16 vCPUs (AMD EPYC), summing to 2.3 min.", "BoltzTraP2, band interpolation and Boltzmann transport, 2 runs (9 atoms, 14 bands): 3 s (90 irreducible k-points) and 4 s (42 irreducible k-points) on 4 vCPUs (AMD EPYC).", "Together these used 37 vCPU-minutes."]}}